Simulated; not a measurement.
{"formula": "Ba3PdIn3Sn2", "space_group": "P-62m", "property": "optical response and colour of a metal", "method": {"name": "r²SCAN", "program": "dft", "known_error": "In our tests on 21 metals, its reflectance near 633 nm missed the measured one by 4 percentage points in the median, but by 19 to 28 in copper, TiN and AuAl₂, and in an earlier test by 38 in VN."}, "notes": ["The spectrum is that of independent particles, without local fields or spin–orbit coupling. The free electrons' damping isn't calculated, but taken as 0.1 eV. The transitions between bands are smeared by 0.1 eV, and their lifetimes, which would smooth peaks and dips, are left out.", "A reflectance is a flat surface's at normal incidence, and the colour is that of its mirror reflection in daylight. They and ε are means over polarisations. The film is free-standing and has that mean ε, and the sunlight is AM1.5G. The sphere is far smaller than the wavelength, and a value for a range is a mean over photon energy. The dip is the lowest clear local minimum from 390 to 750 nm, and its place is only rough.", "The lowest plasmon is taken as the first energy at which ε₁ rises through zero with an ε₂ under 2, or under 5 if that zero is sharp. The strongest peak of energy loss can lie far higher. Over 8 eV ε₁ often grazes zero, so the plasmon can be many eV wide, and another zero could have counted. Its energy hasn't been tested against measurement."], "structure": {"cell": {"a": 8, "c": 5.078}, "sites": [["Ba", "3f", 0.4028, 0, 0], ["Pd", "1a", 0, 0, 0], ["In", "3g", 0.7745, 0, 0.5], ["Sn", "2d", "1/3", "2/3", 0.5]], "relaxed_in": "r²SCAN", "starting_structure": "a calculated one from the Alexandria database"}, "values": {"unscreened_plasma_energy_of_free_electrons_eV": 2.9, "least_unscreened_plasma_energy_over_polarisations_eV": 2.62, "polarisation_of_plasmon_and_onset": "across c", "lowest_plasmon_eV": 10.49, "interband_onset_eV": null, "reflectance_percent": {"450 nm": 50, "550 nm": 49, "633 nm": 54, "650 nm": 56}, "permittivity_at_633_nm": {"ε1": -3.7, "ε2": 17}, "dip_in_reflectance": {"wavelength_nm": 560, "reflectance_percent": 48}, "interband_ε2": {"0.5 eV": 19, "0.75 eV": 38, "1 eV": 27, "1.25 eV": 29, "1.5 eV": 32, "2 eV": 16, "3 eV": 10, "5 eV": 5.6}, "plasmonic_quality_−ε1/ε2_at_633_nm": 0.22, "colour_CIELAB": {"L*": 77, "a*": 1, "b*": -1, "C*": 1}, "sunlight_absorbed_by_an_opaque_piece_percent": 45, "daylight_through_a_10_nm_film_percent": 27, "width_of_hyperbolic_range_eV": 0.0, "absorption_of_a_small_sphere_in_water_um2_per_um3": {"400 to 700 nm": 17, "700 to 1350 nm": 4.8}, "mean_interband_ε2_from_800_to_2500_nm": 30}, "ground_state": {"method": "r²SCAN", "program": "dft", "energy_above_hull_meV_per_atom": 103, "magnetic_order": "none"}, "notes_on_the_results": {"notes": ["The free electrons' plasma energy is 2.90 eV (3.0 across c and 2.6 along c). The plasmon is given for light polarised across c, where the crystal conducts best. That polarisation's ε₁ first rises through zero at 0.43 eV, but with an ε₂ of 33 that is too damped to count as a plasmon. The lowest zero that is sharp, or has little loss, is the plasmon at 10.49 eV.", "Up to 8 eV, the mean ε₂ of the transitions between bands has a local peak of 38 at 0.8 eV. For light polarised across c, the ε₂ of the transitions between bands is already over 1 at 0.3 eV, the lowest energy that is looked at, so no onset is given. A clear window, in which it stays under 1 just above the plasmon, is looked for only where the plasmon lies under 5 eV.", "At 633 nm, by axis, ε is −5.7 + 19i across c and 0.31 + 12i along c. Depending on the polarisation, it reflects 59% across c and 44% along c, a contrast of 15 points.", "The absorption of a small sphere of it in water has no strong, clear peak between 0.5 and 5 eV, but rises to 96 μm² per μm³ by 5 eV. The sphere's plasmon needs ε₁ near −3.5 and a small ε₂.", "From 1.92 eV to 4.03 eV, ε₁ is negative for one polarisation and positive for another, and that is the widest of several such stretches. But to count as hyperbolic it has to be larger in size than ε₂ in both, and no such range is 0.05 eV wide. Within that stretch it comes nearest at 2.98 eV, where ε is −6.8 + 10i across c and 6.4 + 9.5i along c."]}, "run_times": {"this_property": ["r²SCAN single point with independent-particle optics (9 atoms, 324 k-points, 155 bands, k·p interpolation between the k-points): 2.9 min on 4 vCPUs (Intel Xeon)."]}}